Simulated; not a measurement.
{"formula": "YSc2PuO8", "space_group": "Cmmm", "property": "band gap", "method": {"name": "HSE06, without phonons or spin–orbit coupling", "program": "dft", "known_error": "We have no test on such magnets, and in our tests on four magnetic dioxides of actinides HSE06 missed the measured gap by 0.3 eV on average."}, "notes": ["Whether the gap is direct is judged in the zone of the magnetic cell, which is twice as large as the crystal's primitive cell and folds its bands.", "Spin–orbit coupling, which is left out, splits a partly filled f shell, and may change this gap markedly.", "The remaining notes are on the crystal's structure and ground state.", "A partly filled 5f shell has several states in r²SCAN, and a calculation can end in one that is up to 0.1 eV per atom above the lowest, with another gap and another ranking of the magnetic orders.", "r²SCAN puts the filled 5f levels of plutonium too high and the empty ones too low, so the real gap may be much wider than r²SCAN's, as it was by 1.5 to 2 eV in our tests of three dioxides.", "r²SCAN can choose the wrong magnetic order, or give one to a crystal that really has none."], "caution": "The crystal's structure or ground state is in some doubt; see the notes after the results.", "structure": {"cell": {"a": 6.874, "b": 6.875, "c": 6.722}, "sites": [["Y", "2a", 0, 0, 0], ["Sc", "4l", 0, 0.5, 0.2328], ["Pu", "2d", 0, 0, 0.5], ["O", "4i", 0, 0.317, 0], ["O", "4j", 0, 0.2865, 0.5], ["O", "8o", 0.1949, 0, 0.2754]], "relaxed_in": "r²SCAN", "starting_structure": "a calculated one from the Alexandria database"}, "values": {"band_gap_eV": 2.67, "gap_type": "indirect", "least_direct_gap_eV": 2.71, "band_gap_with_spin_orbit_eV": null}, "ground_state": {"method": "r²SCAN", "program": "dft", "energy_above_hull_meV_per_atom": 117, "band_gap_eV": 1.66, "band_gap_with_spin_orbit_eV": 1.39, "magnetic_order": "antiferromagnetic"}, "notes_on_the_results": {"notes": ["HSE06 with spin–orbit coupling isn't set up here for magnets. The change that the coupling makes in r²SCAN would leave a gap of 2.40 eV, but what it does to this partly filled shell there needn't hold in HSE06.", "The remaining notes are on the crystal's structure and ground state.", "The ground state's moments on plutonium are the spins alone, without the orbital moments that spin–orbit coupling brings. The real moments on plutonium, and their order, may be quite different, or they may vanish."]}, "run_times": {"this_property": ["HSE06 single point with band energies, 2 runs (24 atoms, 30 k-points, bands at 9 k-points, spin-polarised): 4.6 to 8.5 min each on 16 vCPUs.", "PBEsol+U single point, 2 runs (24 atoms, 12 k-points, spin-polarised): 15 to 19 s each on 4 vCPUs (Intel Xeon).", "PBEsol+U search for the lowest filling of the orbitals (24 atoms, 12 k-points, spin-polarised, light settings): 55 s on 4 vCPUs (Intel Xeon).", "Together these used 3.6 vCPU-hours."]}}